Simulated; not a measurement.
{"formula": "Ti4MoC4", "space_group": "I4/m", "property": "plasma frequency and Fermi velocity", "method": {"name": "r²SCAN", "program": "The DFT code and BoltzTraP2 26.3.1", "known_error": "In our tests on 28 metals, its plasma frequencies missed the measured ones by 13% in the median and were mostly too high, most of all in the magnets Fe and FeSn, at 1.7 and 2.6 times the measured."}, "notes": ["BoltzTraP2 interpolated the bands from 282 irreducible k-points. The sums over the Fermi surface are at 300 K, without spin–orbit coupling. The plasma frequency is Drude's, unscreened. All electrons are taken to have one mean free path λ, which isn't calculated. Correlations that make electrons heavier are left out."], "values": {"plasma_frequency_eV": 3.79, "rms_fermi_velocity_1e5_m_per_s": 3.91, "resistivity_times_mean_free_path_1e-16_ohm_m2": 14.1, "lowest_plasma_frequency_eV": 3.58, "highest_plasma_frequency_eV": 4.19, "resistivity_times_mean_free_path_along_best_axis_1e-16_ohm_m2": 10.6, "resistivity_times_mean_free_path_along_worst_axis_1e-16_ohm_m2": 16.9}, "structure": {"cell": {"a": 6.803, "c": 4.342}, "sites": [["Ti", "8h", 0.189, 0.3909, 0], ["Mo", "2a", 0, 0, 0], ["C", "8h", 0.0979, 0.7023, 0]], "relaxed_in": "r²SCAN", "starting_structure": "a calculated one from the Alexandria database"}, "ground_state": {"method": "r²SCAN", "program": "dft", "energy_above_hull_meV_per_atom": 66, "magnetic_order": "none"}, "notes_on_the_results": {"notes": ["The plasma frequency is 3.58 eV in the ab plane and 4.19 along c, with a root mean square of 3.79.", "The resistivity times λ is 16.9 × 10⁻¹⁶ Ω m² in the ab plane and 10.6 along c, with a harmonic mean of 14.1."]}, "run_times": {"this_property": ["r²SCAN single point with band energies (9 atoms, 500 k-points, bands at 112 k-points): 8 s on 4 vCPUs (AMD EPYC).", "r²SCAN single point with band energies, 2 runs (9 atoms, 500 k-points): 7 s (bands at 282 k-points) and 8 s (bands at 320 k-points) on 16 vCPUs (AMD EPYC).", "BoltzTraP2, band interpolation and Boltzmann transport, 2 runs (9 atoms, 5 bands): 3 s (282 irreducible k-points) and 4 s (112 irreducible k-points) on 4 vCPUs (AMD EPYC).", "Together these used 5.0 vCPU-minutes."]}}